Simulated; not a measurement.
{"formula": "Bi2GeO5", "space_group": "Pnma", "property": "pair of antisites", "of": {"defect": "Bi and Ge on each other's sites", "charge": 0}, "method": {"name": "r²SCAN supercell, relaxed in a fixed cell", "program": "dft", "known_error": "It wasn't checked against measurement; in our tests larger cells changed it by up to 0.52 eV, and may change it by more where the two atoms aren't neighbours or leave their sites."}, "notes": ["Only the neutral defect was calculated, though in a crystal with a gap a charged one may cost less.", "An element's sites are numbered in the order in which the structure lists them.", "The values leave out spin–orbit coupling.", "The remaining notes are on the crystal's structure and ground state.", "A real form can lie above another if it is made at high pressure or temperature. DFT can also misrank two forms, as r²SCAN puts rutile above anatase, and hcp Co above bcc.", "With spin–orbit coupling a gap in r²SCAN is usually too narrow, so it needn't be nearer the real one than the gap without."], "caution": "The crystal's structure or ground state is in some doubt; see the notes after the results.", "values": {"energy_to_exchange_two_nearby_atoms_eV": null}, "structure": {"cell": {"a": 11.172, "b": 3.924, "c": 10.954}, "sites": [["Bi", "4c", 0.0678, 0.25, 0.2123], ["Bi", "4c", 0.1425, 0.25, 0.5448], ["Ge", "4c", 0.2124, 0.25, 0.8569], ["O", "4c", 0.0091, 0.25, 0.3963], ["O", "4c", 0.0636, 0.25, 0.8098], ["O", "4c", 0.2549, 0.25, 0.0148], ["O", "4c", 0.2611, 0.25, 0.369], ["O", "4c", 0.3199, 0.25, 0.7363]], "relaxed_in": "r²SCAN", "starting_structure": "a calculated one from the Materials Project"}, "ground_state": {"method": "r²SCAN", "program": "dft", "energy_above_hull_meV_per_atom": 52, "magnetic_order": "none"}, "notes_on_the_results": {"notes": ["Its energy isn't settled. Of the 44 atoms over 5.0 Å away, it moves 1 by more than the 0.5 Å that is allowed. The largest such move is O's 0.57 Å, so the supercell may be too small for it, or the crystal unstable. The crystal itself has a lower form, into which the defect lets it relax. With both atoms back on their own sites, the supercell of 96 atoms relaxes to 4 meV per atom under the crystal, or 0.37 eV in all. There O has moved furthest, by 0.51 Å, and to within 0.1 Å the space group is Pm. In a supercell of 96 atoms that repeats every 11.0 Å, the calculation gave 1.68 eV for the exchange of Bi2–Ge (3.51 Å). The swap is set against the supercell relaxed without it, which lies 0.37 eV under the undistorted crystal. A lone swap's energy in this crystal may be very different, so nothing here counts as a value. A learned potential (PET-OMat) finds the crystal itself ready to distort, as DFT does, so DFT started from the undistorted crystal. Other minima weren't looked for, and one may be lower.", "The remaining notes are on the crystal's structure and ground state.", "Another structure of this formula, one from the Materials Project in space group Cmc2_1, lies 44 meV per atom below the crystal.", "The ground state's band edges weren't searched for again with spin–orbit coupling, so its gap with that may be too wide.", "Without spin–orbit coupling, a wide gap in r²SCAN of an oxide of Bi is typically within about 10% of the measured edge of absorption."]}, "run_times": {"this_property": ["The learned potential PET-OMat, relaxations of a supercell with an antisite pair (96 atoms, 4 defect positions): 1.9 min on 16 vCPUs (AMD EPYC).", "r²SCAN relaxation in a fixed cell, 5 runs (96 atoms, 4 k-points): from 39 s (9 steps) to 2.5 min (17 steps) on 16 vCPUs, summing to 7.5 min.", "r²SCAN single point, 11 runs: from 11 s (32 atoms, 81 k-points) to 92 s (96 atoms, 3×3×3 k-mesh) on 16 vCPUs (AMD EPYC), summing to 8.6 min.", "Together these used 4.8 vCPU-hours.", "Its runs, timed or not, include those on the perfect crystal."]}}